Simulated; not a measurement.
{"formula": "CuCo4AlSe8", "space_group": "F-43m", "property": "relaxed structure and formation energy", "method": {"name": "r²SCAN", "program": "dft", "known_error": "On compounds other than oxides and halides in our tests, it missed measured formation enthalpies by 0.06 eV per atom and volumes by 1.6% on average. Its competing phases and elements may have used any of our builds. Put on one zero, their energies agreed within 0.13 meV per atom in nine of ten, but about one magnetic run in fifty ended in another state."}, "notes": ["A learned potential took the relaxation's first steps, and DFT finished it. No distortion of lower symmetry was looked for, except any that an order of spins or orbitals brings, so the crystal may be unstable against one.", "The hull is built from a list of measured and predicted phases of these elements, in the same method. Most of those were relaxed by a learned potential and then loosely by DFT, which in a few left the potential's cell as it was.", "In our tests the cohesive energies of 22 transition metals missed by 0.4 eV per atom on average, and a compound carries its elements' errors in proportion.", "A label such as Se1 counts that element's sites, in the structure's order.", "Our list of phases has no other structure of this formula, so none was compared.", "r²SCAN puts Cu's and Ag's filled d levels too high, so such a compound's gap is typically 0.6 to 1.1 eV too narrow, and can close."], "caution": "Some of these results are doubtful; see the notes after them.", "structure": {"cell": {"a": 10.072}, "sites": [["Cu", "4a", 0, 0, 0], ["Co", "16e", 0.6278, 0.6278, 0.6278], ["Al", "4c", 0.25, 0.25, 0.25], ["Se", "16e", 0.3876, 0.3876, 0.3876], ["Se", "16e", 0.8614, 0.8614, 0.8614]], "relaxed_in": "r²SCAN", "before_relaxation": {"source": "a guess, made by putting other elements into a structure that a learned potential had relaxed, and scaling its cell", "space_group": "F-43m", "cell": {"a": 10.104}, "sites": [["Cu", "4a", 0, 0, 0], ["Co", "16e", 0.6274, 0.6274, 0.6274], ["Al", "4c", 0.25, 0.25, 0.25], ["Se", "16e", 0.395, 0.395, 0.395], ["Se", "16e", 0.86, 0.86, 0.86]]}}, "values": {"formation_energy_eV_per_atom": -0.452, "energy_above_hull_meV_per_atom": 16, "cohesive_energy_eV_per_atom": 3.78, "band_gap_eV": 0.57, "gap_is_direct": false, "least_direct_gap_eV": 0.88, "density_g_per_cm3": 6.23, "volume_Å3_per_atom": 18.25, "magnetic_order": "none", "dimensions_of_bonding": 3, "is_polar": false, "nearest_neighbours_Å": {"Co–Se": 2.36, "Al–Se": 2.4, "Cu–Se": 2.42}, "neighbours": {"Cu": "4 Se at 2.42 Å [CuSe₄ tetrahedron]", "Co": "6 Se (3 at 2.36 and 3 at 2.43 Å) [CoSe₆ octahedron, angles 82 to 96°]", "Al": "4 Se at 2.40 Å [AlSe₄ tetrahedron]", "Se1": "1 Al at 2.40 Å and 3 Co at 2.43 Å", "Se2": "3 Co at 2.36 Å and 1 Cu at 2.42 Å"}, "shortest_distances_of_other_pairs_Å": {"Co–Co": 3.48}, "lowest_mixture_of_other_formulas": [{"formula": "CuCo5Se8", "space_group": "F-43m", "share_of_atoms": 0.8, "formation_energy_eV_per_atom": -0.351, "structure_is_from": "OQMD"}, {"formula": "CuAl5Se8", "space_group": "C2", "share_of_atoms": 0.2, "formation_energy_eV_per_atom": -0.935, "structure_is_by_analogy": true}], "energy_above_that_mixture_meV_per_atom": 16}, "notes_on_the_results": {"notes": ["With a gap as narrow as this crystal's, r²SCAN can put the wrong valley lowest, as it does in Ge.", "Through its 4 Se, Cu shares corners with 12 Co. Through its 6 Se, Co shares edges with 6 Co, and corners with 3 Cu and 3 Al. Through its 4 Se, Al shares corners with 12 Co.", "The formation energy is relative to fcc Cu, ferromagnetic fcc Co (lower in r²SCAN than its usual form), fcc Al and trigonal Se.", "No lower state came from starting with parallel or opposed spins.", "The band gap is indirect, from Γ to a point near k = (1, 0.11, 0.11). The least direct gap lies at a point near k = (0.78, 0, 0). Here k is in the reciprocal axes of the conventional cell."]}, "run_times": {"relaxation_and_ground_state": ["The learned potential PET-OMat, first guess at the structure, which DFT may not use (14 atoms): 11 s on 4 vCPUs (AMD EPYC).", "r²SCAN single point, 6 runs (14 atoms): from 9 s (4×4×4 k-mesh, light settings) to 26 s (128 k-points, spin-polarised, light settings) on 4 vCPUs (AMD EPYC), summing to 1.9 min.", "r²SCAN single point, 4 runs (spin-polarised, light settings): from 22 s (14 atoms, 5×5×5 k-mesh) to 65 s (28 atoms, 64 k-points) on 16 vCPUs (AMD EPYC), summing to 2.9 min.", "r²SCAN relaxation (14 atoms, 4×4×4 k-mesh, 5 steps): 22 s on 4 vCPUs (AMD EPYC).", "r²SCAN single point with band energies, 2 runs (14 atoms, 5×5×5 k-mesh): 23 s (bands at 19 k-points) and 24 s (bands at 32 k-points) on 4 vCPUs (AMD EPYC).", "Together these used 59 vCPU-minutes."]}}